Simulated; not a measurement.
{"formula": "CdSe", "space_group": "Fm-3m", "property": "Seebeck coefficient against doping and temperature", "of": {"carriers": "electrons"}, "method": {"name": "Boltzmann equation at a constant relaxation time, on HSE06's bands with spin–orbit coupling, as our own script fitted them to its levels and r²SCAN's", "program": "The DFT code and BoltzTraP2 26.3.1", "known_error": "In our tests on five undoped semimetals at 300 K, it had the wrong sign in two, and missed the measured coefficients by 8 to 79 μV/K, while it gave another, Fe₂VAl, a false gap of about 1 eV. In later tests with the DFT code on ScAs and WSi₂, whose bands overlap by over 1 eV, it had the right signs, and missed their small coefficients by up to 7 μV/K. In our tests on 16 doped crystals with gaps under 1 eV in r²SCAN, it missed 66 measured coefficients by 20 μV/K in the median, and nine in ten by under 70."}, "notes": ["BoltzTraP2 interpolated the bands from 282 k-points that symmetry leaves distinct, and misses further points near the edges by about 1 meV.", "The undoped values hang on the gap, and the coefficient above all on the assumption that electrons and holes have the same relaxation time.", "Each mass is that of one parabolic band with as many electrons and the same conductivity or Seebeck coefficient. Those are of the electrons alone, and count the undoped crystal's own among them.", "While one sign of carrier conducts, the coefficient depends on how the relaxation time changes with energy, and not on its length. The second set of values has scattering in proportion to the density of states, which in doped crystals missed measurements by more, nearly always falling short, and sometimes had the wrong sign.", "The highest power factor is sought among the dopings of 10¹⁷ to 10²¹ per cm³ that give the coefficient the carriers' own sign, and leave the Fermi level within 0.5 eV of the gap.", "Doping only moves the Fermi level in the static crystal's bands, which is crude at 10²¹ per cm³. Phonon drag and polarons are left out, and whether the crystal can be so doped or so heated isn't calculated.", "The remaining notes are on the crystal's structure and ground state.", "A real form can lie above another if it is made at high pressure or temperature. DFT can also misrank two forms, as r²SCAN puts rutile above anatase, and hcp Co above bcc."], "caution": "Some of these results are doubtful; see the notes after them.", "values": {"net_doping_per_cm3": [1e+18, 1e+19, 1e+20, 1e+21], "seebeck_coefficient_microvolt_per_K": {"300 K": [-368, -189, -56, null], "600 K": [-74, -184, -105, null], "900 K": [-31, -66, -131, null]}, "seebeck_coefficient_with_scattering_by_density_of_states_microvolt_per_K": {"300 K": [-327, -148, -35, null], "600 K": [-250, -206, -71, null], "900 K": [-185, -176, -101, null]}, "conductivity_over_relaxation_time_1e18_per_ohm_m_s": {"300 K": [0.16, 1.5, 14, null], "600 K": [1.3, 2.0, 14, null], "900 K": [5.3, 5.7, 14, null]}, "undoped_seebeck_coefficient_microvolt_per_K": {"300 K": -137, "600 K": -49, "900 K": -26}, "undoped_seebeck_coefficient_with_scattering_by_density_of_states_microvolt_per_K": {"300 K": -468, "600 K": -255, "900 K": -186}, "undoped_conductivity_over_relaxation_time_1e18_per_ohm_m_s": {"300 K": 0.026, "600 K": 1.2, "900 K": 5.3}, "undoped_carriers_of_each_sign_per_cm3": {"300 K": 1.2e+17, "600 K": 5.9e+18, "900 K": 2.7e+19}, "fermi_level_above_the_conduction_band_bottom_eV": {"300 K": [-0.05, 0.02, 0.18, null], "600 K": [-0.05, -0.01, 0.17, null], "900 K": [0.0, 0.01, 0.16, null]}, "conductivity_mass_in_electron_masses": {"300 K": [0.18, 0.19, 0.2, null], "600 K": [0.19, 0.19, 0.2, null], "900 K": [0.2, 0.2, 0.2, null]}, "seebeck_mass_in_electron_masses": {"300 K": [0.4, 0.4, 0.41, null], "600 K": [0.41, 0.41, 0.41, null], "900 K": [0.41, 0.41, 0.42, null]}, "highest_power_factor_over_relaxation_time_1e10_W_per_m_K2_s": {"300 K": 5.8, "600 K": 16, "900 K": 27}, "doping_at_that_power_factor_per_cm3": {"300 K": 2e+19, "600 K": 7e+19, "900 K": 2e+20}, "seebeck_coefficient_at_that_power_factor_microvolt_per_K": {"300 K": -134, "600 K": -123, "900 K": -107}, "gap_of_these_bands_eV": 0.27}, "structure": {"cell": {"a": 5.685}, "sites": [["Cd", "4a", 0, 0, 0], ["Se", "4b", 0.5, 0.5, 0.5]], "relaxed_in": "r²SCAN", "starting_structure": "a calculated one from the Materials Project"}, "ground_state": {"method": "r²SCAN", "program": "dft", "energy_above_hull_meV_per_atom": 104, "magnetic_order": "none"}, "notes_on_the_results": {"notes": ["The bands are r²SCAN's, corrected by a fit to HSE06's own levels at 58 k-points. Near the edges the fit misses a point that is left out of it by about 2 meV, on average.", "The bands have a gap of 0.27 eV, against an overlap of 0.04 eV in r²SCAN with spin–orbit coupling.", "Within 0.3 eV of their bottom, the conduction bands have minima at X (3 valleys). Valleys with a barrier of under 15 meV between them count as one.", "If the real crystal has a gap, even HSE06 may leave it too narrow or closed, since the structure was relaxed without one, which can move the bonds that set it.", "The undoped crystal's own electrons and holes change the coefficient by 10 μV/K or more up to 10¹⁹ per cm³ at 600 K and up to 10²⁰ at 900 K, and the second set's often at heavier doping and lower temperature too. Those values hang on the gap, and on giving electrons and holes the same relaxation time.", "A null Seebeck coefficient at one doping is where the Fermi level would lie over 0.5 eV beyond the gap, which wasn't calculated.", "The remaining notes are on the crystal's structure and ground state.", "The crystal lies 104 meV per atom above another structure of this formula, a measured one (COD 9016056) in space group P6_3mc.", "The ground state's bands, in r²SCAN, touch or overlap only slightly, and that functional can close a real gap."]}, "run_times": {"this_property": ["r²SCAN+SOC single point with band energies, 5 runs (2 atoms, 10×10×10 k-mesh): from 5 s (bands at 19 k-points) to 11 s (bands at 195 k-points) on 4 vCPUs (AMD EPYC), summing to 38 s.", "Gaussian-process model of a hybrid's correction to the bands, 3 runs: 1 s each on 4 vCPUs (Intel Xeon), summing to 3 s.", "HSE06+SOC single point with band energies, 2 runs (2 atoms, 5×5×5 k-mesh, light settings): 25 s (bands at 20 k-points) and 33 s (bands at 28 k-points) on 16 vCPUs (AMD EPYC).", "BoltzTraP2, band interpolation and Boltzmann transport (2 atoms, 4 bands, 282 irreducible k-points): 18 s on 4 vCPUs (Intel Xeon).", "BoltzTraP2, band interpolation and search for valleys (2 atoms, 4 bands, 282 irreducible k-points): 23 s on 4 vCPUs (Intel Xeon).", "Together these used 21 vCPU-minutes."]}}